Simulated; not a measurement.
{"step": "RuH2(PF3)2* → RuH(PF3)2* + H*", "face": "CsCl-type RuSi(110)", "about": "Part of a network of reactions for the thermal atomic layer deposition of RuSi on itself. The slab was cut from the crystal at rev-vdW-DF2's lattice (a = 2.931 Å), and is 6.3 Å thick, with its lowest 50% of atoms held and Ru and Si outermost. In rev-vdW-DF2 it had the lowest surface energy of 8 endings of 5 low-index faces that aren't polar, each in its smallest cell, at chemical potentials midway between those of the film's equilibria with its two neighbouring solids. In rev-vdW-DF2's tests of this slab with Cl, CO and an adatom, a finer k-mesh than the energies' moved an energy of adsorption by up to 0.03 eV (1.5%), a wider cell (where the site was the same) by 0.02 eV (1.1%), and more held layers by 0.04 eV (2.2%), where the percentages are of those energies' mean size. The film is taken to be this form of the crystal, though it may grow in another, or be amorphous.", "method": "Plane-wave PAW DFT in our DFT code. rev-vdW-DF2 made the structures and vibrations, from starts that learned potentials proposed, and r²SCAN+rVV10, optB88-vdW and RPBE are single points on those structures. optB88-vdW is close kin to rev-vdW-DF2, so their agreement shows little, and RPBE has no dispersion, so it binds large fragments too weakly. A star marks what is adsorbed. Each fragment is alone in its cell on a clean face, where a film that grows is crowded and rough. Energies are electronic, with no zero-point energy unless they say so. The slab is Ru32Si32, with its lowest 32 atoms held, in a cell of 0.97 nm² by 25 Å, with a dipole correction. Its k-mesh is 2×2 shifted for structures and 3×3 for energies, which are extrapolated from a Gaussian smearing of 0.2 eV. Each energy had a search for lower electronic states. rev-vdW-DF2's also tested for a magnet, and the other methods have spin only where it found one. Wavenumbers are with the slab held still, so by the reduced mass the stretch of a bond to one of its atoms is too low, by up to about half where that atom is much the lighter. Reactants and products are each at their lowest found, and apart, from runs that aren't among those timed here. Atoms count as bonded within 1.22 times the sum of their covalent radii plus 0.1 Å, and hollows of different stacking aren't told apart.", "search": "The learned potential PET-MAD began 18 scans and 40 guesses with the bonds half made, and refined the lowest, which it also tried at 24 other places. Another learned potential climbed from 32 copies of the lowest tops. DFT tried 4 of the lowest paths, and a lower one may exist. Moves between sites and conformers are taken to be faster than the step. One calculator jumped between all these structures, which is the likely cause of any warning on its trajectory's energy.", "known_errors": ["Against 15 barriers of small molecules on Ru, Rh, Ir and NiAl, derived from measurements (three are those of functionals that match molecular beams, one of them RPBE), the mean absolute error was 0.41 eV (46% of the mean size) in rev-vdW-DF2, 0.50 (55%) in r²SCAN+rVV10, 0.35 (39%) in optB88-vdW and 0.16 (18%) in RPBE. On average rev-vdW-DF2 put the 7 from the gas 0.56 eV (77%) too low, the 5 splittings on the surface 0.29 eV (31%) too low and the 3 recombinations 0.28 eV (22%) too high. In rev-vdW-DF2, 29 differences between them of over 0.2 eV (0.87 on average) were 58% off, and 86% had the right sign. So rev-vdW-DF2 missed our pass mark (0.2 eV and 25%, with differences under 50% off and 85% right in sign). RPBE met it. Trends between faces are barely tested. No measured case had a halogen, a precursor or a large ligand, or was on Mo or a silicide.", "In all 26 whole reactions that were checked against tabulated enthalpies (of metal halides, carbonyls and RuO₄), all four methods put the way from the gaseous precursor to the film too far uphill, by a mean 1.6 to 1.9 eV a molecule (47% to 57% of the mean size). Their spread doesn't show this error, and how it's shared among the steps is unknown.", "A random 162 steps were searched again on PET-MAD alone, about three times as hard and from another seed. In rev-vdW-DF2 its top was over 0.1 eV lower (about 14% of a typical barrier) in 24, and that much higher in 11. Only 10 of the lower ones were converged saddles that lead to the products, and those were at most 0.5 eV lower.", "As a test of the program alone, VASP made r²SCAN+rVV10 single points on the same structures for 1099 steps of smaller fragments without spin. Its barriers differed from our DFT code's by a mean 0.004 eV (0.6% of their mean size), and by at most 0.03."], "outcome": "The top is a saddle that was converged on DFT's forces, with a negative curvature along its mode. DFT relaxations from its two sides gave the structures before and after it. Those could stop at 0.05 eV/Å, so either may be a shelf and no true minimum.", "top_above_the_reactants_eV": {"rev-vdW-DF2": 0.37, "r²SCAN+rVV10": 0.4, "optB88-vdW": 0.36, "RPBE": 0.36, "range": "0.04 eV, 11% of their mean size (0.04 eV without RPBE)"}, "reaction_energy_eV": {"rev-vdW-DF2": 0.11, "r²SCAN+rVV10": 0.13, "optB88-vdW": 0.1, "RPBE": 0.17, "range": "0.07 eV, 55% of their mean size (0.03 eV without RPBE)", "signs": "agree"}, "rates": {"about": "By transition-state theory, at kT/h over the highest in free energy of the top and the two sides, with no tunnelling, diffusion or count of equivalent paths. Where two fragments meet, a constant is per site, and is to be multiplied by both coverages. The adsorbate's atoms vibrate harmonically on a rigid slab, with imaginary modes and those under 50 cm⁻¹ raised to that, which understates the entropy of what is loosely bound.", "°C": [200, 300, 400], "forward": {"rev-vdW-DF2_zero_point_change_to_the_top_eV": 0.01, "rev-vdW-DF2_prefactor_over_the_top_at_300_°C_per_s": "5.5e+12", "log10_rate_constant_per_s": {"rev-vdW-DF2": [8.6, 9.4, 9.9], "r²SCAN+rVV10": [8.3, 9.1, 9.7], "optB88-vdW": [8.7, 9.5, 10.0], "RPBE": [8.8, 9.5, 10.0], "range": [0.5, 0.4, 0.3], "range_without_RPBE": [0.4, 0.4, 0.3]}}, "backward": {"rev-vdW-DF2_zero_point_change_to_the_top_eV": 0.01, "rev-vdW-DF2_prefactor_over_the_top_at_300_°C_per_s": "4.4e+12", "log10_rate_constant_per_s": {"rev-vdW-DF2": [9.8, 10.3, 10.6], "r²SCAN+rVV10": [9.6, 10.2, 10.6], "optB88-vdW": [9.7, 10.2, 10.6], "RPBE": [10.5, 10.9, 11.2], "range": [0.9, 0.7, 0.6], "range_without_RPBE": [0.2, 0.1, 0.0]}}}, "in_rev-vdW-DF2": {"apart": {"RuH2(PF3)2*": "Ru to 2 Ru and 2 Si; H to 1 Ru (×2)", "RuH(PF3)2*": "Ru to 2 Ru and 2 Si; H to 1 Ru", "H*": "H to 1 Ru"}, "along_the_path": {"before": {"eV_against_the_top_on_the_structures_mesh": -0.22, "parting_Ru1–H10_Å": 1.8, "bonded": "Ru to 2 Ru and 2 Si; H to 1 Ru"}, "top": {"eV_against_the_top_on_the_structures_mesh": 0.0, "parting_Ru1–H10_Å": 2.62, "bonded": "Ru to 2 Ru and 2 Si; H to 1 Ru"}, "after": {"eV_against_the_top_on_the_structures_mesh": 0.0, "parting_Ru1–H10_Å": 2.93, "bonded": "Ru to 2 Ru and 2 Si; H to 1 Ru"}}, "at_the_top": {"bonds_to_the_slab_Å": {"Ru1–Si(s)": [2.45, 2.47], "Ru1–Ru(s)": [2.81, 3.0], "H10–Ru(s)": [1.64]}, "own_bonds_Å": {"Ru1–P3": 2.21, "F2–P3": 1.58, "P3–F4": 1.59, "P3–F5": 1.57, "Ru1–P7": 2.19, "F6–P7": 1.58, "P7–F8": 1.58, "P7–F9": 1.58, "Ru1–H11": 1.6}, "bader_charge_e": -0.38, "bader_charges_e": {"Ru1": -0.12, "F2": -0.79, "P3": 2.38, "F4": -0.81, "F5": -0.79, "F6": -0.79, "P7": 2.37, "F8": -0.81, "F9": -0.8}, "work_function_eV": {"clean": 5.14, "with_it": 5.51}, "d_band_centre_of_the_bonded_atoms_when_clean_eV": -1.33, "largest_move_of_a_slab_atom_Å": 0.1, "wavenumbers_cm-1": "164i 23 27 35 41 43 73 94 111 141 189 201 209 244 276 292 346 349 359 367 482 486 500 624 643 774 798 806 817 833 857 1858 1995", "structure_Å": "Ru1 0.00 0.00 1.89; F2 -1.44 -1.32 4.52; P3 -1.62 -0.25 3.37; F4 -3.06 -0.71 2.89; F5 -2.08 0.96 4.27; F6 1.46 -0.38 4.75; P7 1.63 -0.65 3.20; F8 3.07 0.00 3.06; F9 2.08 -2.16 3.32; H10 -2.04 1.60 1.52; H11 0.11 1.46 2.54; Si(s) 0.78 1.42 0.03; Si(s) -0.99 -1.08 -0.08; Ru(s) 1.64 -1.03 -0.14; Ru(s) -1.79 1.37 -0.08"}}, "run_times": ["a search for a fragment's poses with the learned potential PET-MAD (75 atoms): 525 s on 16 vCPUs (AMD EPYC).", "a search for a step's saddles with the learned potential PET-MAD (75 atoms): 901 s on 16 vCPUs (Intel Xeon).", "rev-vdW-DF2 search for a saddle and its ends in our DFT code, with the learned potential PET-MAD choosing the steps, 2 runs (75 atoms): 634 to 658 s each on 16 vCPUs (AMD EPYC, Intel Xeon).", "rev-vdW-DF2 relaxation of a slab in our DFT code (64 atoms): 22 s on 16 vCPUs (AMD EPYC).", "rev-vdW-DF2 single point on a slab in our DFT code, with a search for lower electronic states, 3 runs (64 to 75 atoms): 13 to 448 s each on 16 vCPUs (AMD EPYC, Intel Xeon).", "r²SCAN+rVV10 single point on a slab in our DFT code, with a search for lower electronic states, 2 runs (64 to 75 atoms): 79 s each on 16 vCPUs (AMD EPYC).", "optB88-vdW single point on a slab in our DFT code, with a search for lower electronic states, 2 runs (64 to 75 atoms): 22 to 36 s each on 16 vCPUs (AMD EPYC).", "RPBE single point on a slab in our DFT code, with a search for lower electronic states, 2 runs (64 to 75 atoms): 19 to 72 s each on 16 vCPUs (AMD EPYC, Intel Xeon).", "searches for saddles and their ends with a learned potential, and not DFT (75 atoms): 15 s on one shared H100.", "rev-vdW-DF2 force constants of an adsorbate by finite differences in our DFT code, 2 runs (75 atoms): 418 to 425 s each on 16 vCPUs (AMD EPYC)."]}